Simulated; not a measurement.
{"formula": "Zr2CoCu", "space_group": "Fm-3m", "property": "Bader charges", "method": {"name": "r²SCAN, with Bader's analysis of the density", "program": "our DFT code", "known_error": "In our tests on over 100 crystals, our DFT code's and VASP's mean charges of an element differed by 0.01 e in the median, and by about 0.3 e at most, in perchlorates, where our DFT code's match a calculation with all the electrons."}, "notes": ["A Bader charge is not an oxidation state: in a salt it's usually smaller, and in an alloy it also counts how the atoms share the space.", "Our own script averages the atoms' charges, and gives any maximum of the density on a bond between two like atoms of a non-metal or metalloid to those atoms.", "Electrons between the atoms, as in an electride, count as an atom's unless the density has a maximum there.", "The remaining notes are on the crystal's structure and ground state.", "r²SCAN puts the magnetic metals Cr, Fe and Co too low in energy beside many of their compounds, so one that has been made can seem unstable, most of all where that element is among its competing phases.", "r²SCAN can give a metal moments that are too large, or that the real one lacks, and can choose the wrong order."], "structure": {"cell": {"a": 6.476}, "sites": [["Zr", "8c", 0.25, 0.25, 0.25], ["Co", "4a", 0, 0, 0], ["Cu", "4b", 0.5, 0.5, 0.5]], "relaxed_in": "r²SCAN", "starting_structure": "a calculated one from the Alexandria database"}, "values": {"mean_charges_e": {"Zr": 1.32, "Co": -1.41, "Cu": -1.22}, "mean_basin_volumes_Å3": {"Zr": 15.1, "Co": 19.6, "Cu": 18.2}}, "ground_state": {"method": "r²SCAN", "program": "our DFT code", "energy_above_hull_meV_per_atom": 43, "magnetic_order": "ferrimagnetic"}, "run_times": {"this_property": ["Our DFT code, r²SCAN single point with Bader charges (4 atoms, 15×15×15 k-mesh, spin-polarised): 76 s on 4 vCPUs (Intel Xeon)."]}}